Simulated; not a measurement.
{"formula": "C32H24Cl2Cu2N4O6", "space_group": "P-1", "property": "relaxed structure and formation energy", "method": {"name": "r²SCAN+rVV10", "program": "dft", "known_error": "On molecular and organic crystals with hydrogen in our tests, none with a Hubbard U, it put 14 formation energies 0.1 eV per atom below their measured enthalpies, and made volumes 5% too small, on average. Its competing phases and elements may have used any of our builds. Put on one zero, their energies agreed within 0.13 meV per atom in nine of ten, but about one magnetic run in fifty ended in another state."}, "notes": ["The hull is built from a list of measured and predicted phases of these elements, in the same method. Most of those were relaxed by a learned potential and then loosely by DFT, which in a few left the potential's cell as it was.", "The formula unit of a net moment is CuC₁₆O₃N₂H₁₂Cl.", "In our tests the cohesive energies of 22 transition metals missed by 0.4 eV per atom on average, and a compound carries its elements' errors in proportion.", "The formation energy leaves out zero-point energy, which matters with so much hydrogen.", "The cohesive energy is relative to free atoms, and not to free molecules.", "An organic compound can lie far above the hull and still keep, since its bonds change only over high barriers.", "The groups are judged by their atoms' distances, and leave out bonds to metals.", "A label such as N1 counts that element's sites, in the structure's order.", "The formation energy is relative to N₂ molecules, H₂ molecules, fcc Cu, graphite, O₂ molecules and Cl₂ molecules.", "Our list of phases has no other structure of this formula, so none was compared.", "r²SCAN binds monovalent Cu in oxides too weakly against divalent Cu and the metal, by about 0.1 eV for each Cu atom in our test against measurement. So it makes Cu₂O unstable against CuO and Cu, though the real one is stable. r²SCAN binds monovalent Cu in halides too weakly against divalent Cu and the metal, by 0.3 to 0.5 eV for each Cu atom in our tests against measurement. So it makes the real CuCl, CuBr and CuI unstable, and halides with less Cu too stable.", "Without a U, the gap in r²SCAN+rVV10 of a compound with moments on an open d shell can be several times too narrow.", "r²SCAN+rVV10 can choose the wrong magnetic order, or give one to a crystal that really has none."], "caution": "Some of these results are doubtful; see the notes after them.", "values": {"formation_energy_eV_per_atom": -0.231, "energy_above_hull_meV_per_atom": 198, "cohesive_energy_eV_per_atom": 5.23, "band_gap_eV": 1.66, "gap_is_direct": true, "least_direct_gap_eV": 1.66, "density_g_per_cm3": 1.8, "volume_Å3_per_atom": 9.99, "magnetic_order": "ferromagnetic", "kind_of_order_is_decided_in_this_method": false, "net_moment_μB_per_formula_unit": 1.0, "covalent_groups_of_non_metals_per_formula_unit": {"C12H8N2": 2, "H2O": 2, "C8H4O4": 1}, "dimensions_of_bonding": 0, "is_polar": false, "nearest_neighbours_Å": {"H–O": 0.99, "H–C": 1.08, "C–O": 1.25, "N–C": 1.32, "C–C": 1.36, "Cu–O": 1.94, "H–Cl": 2.05}, "neighbours": {"N1 and N2": "2 C at 1.32 to 1.35 Å (119° apart) and 1 Cu at 2.00 to 2.01 Å", "H1, H4, H5, H6, H7, H8, H9, H10, H11 and H12": "1 C at 1.08 to 1.09 Å", "H2": "1 O at 0.99 Å, facing 1 Cl at 2.05 Å (O–H···Cl 173°)", "H3": "1 O at 1.00 Å, facing 1 O at 1.62 Å (O–H···O 161°)", "Cu": "2 O at 1.94 and 2.00 Å, 2 N at 2.00 and 2.01 Å and 1 Cl at 2.48 Å [CuO₂N₂Cl square pyramid]", "C1 and C6": "1 H at 1.08 to 1.09 Å, 1 N at 1.32 to 1.33 Å and 1 C at 1.40 Å (N–C–C 122°)", "C2, C4, C5, C8, C9, C10, C14 and C16": "1 H at 1.08 to 1.09 Å and 2 C at 1.36 to 1.43 Å (C–C–C 119 to 121°)", "C3": "2 O at 1.25 and 1.28 Å (126° apart) and 1 C at 1.50 Å", "C7 and C12": "1 N at 1.35 Å and 2 C at 1.41 to 1.42 Å", "C11, C13 and C15": "3 C at 1.39 to 1.50 Å", "O1": "2 H at 0.99 and 1.00 Å (109° apart) and 1 Cu at 2.00 Å", "O2": "1 C at 1.28 Å and 1 Cu at 1.94 Å (C–O–Cu 130°)", "O3": "1 C at 1.25 Å", "Cl": "1 H at 2.05 Å (bonded to another atom) and 1 Cu at 2.48 Å"}, "lowest_mixture_of_other_formulas": [{"formula": "C", "share_of_atoms": 0.45}, {"formula": "NH4Cl", "space_group": "P-43m", "share_of_atoms": 0.171, "formation_energy_eV_per_atom": -0.706, "structure_is_from": "the Materials Project"}, {"formula": "H2O", "space_group": "R-3", "share_of_atoms": 0.129, "formation_energy_eV_per_atom": -1.067, "structure_is_from": "the Materials Project"}, {"formula": "(NH4)2CO3·H2O", "space_group": "Pnma", "share_of_atoms": 0.121, "formation_energy_eV_per_atom": -0.855, "structure_is_from": "OQMD"}, {"formula": "NH3·H2O", "space_group": "Pbca", "share_of_atoms": 0.1, "formation_energy_eV_per_atom": -0.675}, {"formula": "Cu", "share_of_atoms": 0.029}], "energy_above_that_mixture_meV_per_atom": 198}, "structure": {"cell": {"a": 8.587, "b": 9.646, "c": 10.27, "alpha": 61.73, "beta": 69.23, "gamma": 77.85}, "sites": [["N", "2i", 0.1833, 0.2234, 0.2069], ["N", "2i", 0.2919, 0.3581, 0.3278], ["H", "2i", -0.0121, 0.1492, 0.1908], ["H", "2i", 0.0122, 0.3124, 0.6389], ["H", "2i", 0.1273, 0.772, 0.367], ["H", "2i", 0.1607, 0.0911, 0.9665], ["H", "2i", 0.1857, 0.6508, 1.0057], ["H", "2i", 0.2019, 0.0089, 0.6446], ["H", "2i", 0.2435, 0.469, 0.4685], ["H", "2i", 0.2501, 0.5271, 0.818], ["H", "2i", 0.2875, 0.7786, 0.1156], ["H", "2i", 0.4048, 0.1367, 0.6689], ["H", "2i", 0.468, 0.1335, 0.8647], ["H", "2i", 0.4656, 0.4482, 0.6266], ["Cu", "2i", 0.0667, 0.2831, 0.3822], ["C", "2i", 0.1205, 0.1665, 0.1424], ["C", "2i", 0.2193, 0.1325, 0.0183], ["C", "2i", 0.2633, 0.8478, 0.4738], ["C", "2i", 0.3149, 0.6821, 0.9597], ["C", "2i", 0.3329, 0.003, 0.5833], ["C", "2i", 0.3383, 0.4391, 0.381], ["C", "2i", 0.348, 0.2486, 0.1518], ["C", "2i", 0.3711, 0.7522, 0.0216], ["C", "2i", 0.3782, 0.559, 0.7793], ["C", "2i", 0.3877, 0.1554, 0.9625], ["C", "2i", 0.3856, 0.9272, 0.4868], ["C", "2i", 0.4062, 0.3217, 0.2167], ["C", "2i", 0.4255, 0.6407, 0.8405], ["C", "2i", 0.4463, 0.0751, 0.5965], ["C", "2i", 0.4575, 0.2139, 0.0306], ["C", "2i", 0.4973, 0.5171, 0.6708], ["O", "2i", 0.0045, 0.7633, 0.3937], ["O", "2i", 0.1225, 0.8268, 0.5783], ["O", "2i", 0.3039, 0.8084, 0.3658], ["Cl", "2i", 0.0557, 0.4447, 0.7298]], "relaxed_in": "r²SCAN+rVV10", "before_relaxation": {"source": "a measured one from the Crystallography Open Database", "space_group": "P-1", "cell": {"a": 8.685, "b": 9.765, "c": 10.468, "alpha": 63.15, "beta": 68.58, "gamma": 78.64}, "sites": [["N", "2i", 0.1808, 0.2271, 0.2049], ["N", "2i", 0.2901, 0.3572, 0.3269], ["H", "2i", 0.0066, 0.153, 0.1784], ["H", "2i", 0.0141, 0.3206, 0.6052], ["H", "2i", 0.1033, 0.7769, 0.3614], ["H", "2i", 0.1704, 0.0974, 0.9763], ["H", "2i", 0.2082, 0.6598, 0.9975], ["H", "2i", 0.2242, 0.0022, 0.6407], ["H", "2i", 0.2628, 0.4615, 0.4561], ["H", "2i", 0.271, 0.538, 0.8113], ["H", "2i", 0.302, 0.7731, 0.1006], ["H", "2i", 0.4126, 0.1204, 0.6621], ["H", "2i", 0.4495, 0.135, 0.8829], ["H", "2i", 0.4666, 0.4692, 0.6303], ["Cu", "2i", 0.0627, 0.2862, 0.3804], ["C", "2i", 0.1193, 0.1704, 0.141], ["C", "2i", 0.2179, 0.1359, 0.0194], ["C", "2i", 0.2632, 0.8495, 0.4739], ["C", "2i", 0.3198, 0.6808, 0.9614], ["C", "2i", 0.3351, 0.0011, 0.584], ["C", "2i", 0.3397, 0.4345, 0.3813], ["C", "2i", 0.345, 0.2517, 0.1489], ["C", "2i", 0.3756, 0.7483, 0.023], ["C", "2i", 0.3808, 0.5628, 0.779], ["C", "2i", 0.3832, 0.1584, 0.9636], ["C", "2i", 0.3857, 0.9282, 0.487], ["C", "2i", 0.4044, 0.323, 0.2147], ["C", "2i", 0.4292, 0.6408, 0.8414], ["C", "2i", 0.4481, 0.0721, 0.5968], ["C", "2i", 0.4527, 0.2176, 0.0298], ["C", "2i", 0.4968, 0.5239, 0.6702], ["O", "2i", 0.006, 0.7538, 0.4019], ["O", "2i", 0.1249, 0.8257, 0.5778], ["O", "2i", 0.3032, 0.8133, 0.3659], ["Cl", "2i", 0.0538, 0.4482, 0.73]]}}, "measured": ["Measured at an unlisted temperature: a = 8.685 Å, b = 9.765 Å, c = 10.468 Å, α = 63.15°, β = 68.58° and γ = 78.64° (Acta Crystallographica E, 2004; COD 2203274). The relaxed volume is 5.0% smaller. In the measured cell, the relaxed fractional coordinates put every atom but H within 0.10 Å of its measured place, and every H within 0.32 Å. A measured place of H is often rough, above all where it was found with X-rays, which hardly see H and put it too near the atom that it is bonded to."], "notes_on_the_results": {"notes": ["DFT reaches this structure both by itself and after a learned potential has taken the relaxation's first steps. No distortion of lower symmetry was looked for, except any that an order of spins or orbitals brings, so the crystal may be unstable against one.", "The lowest orders that were compared lie within 1 meV per magnetic atom of each other, so in this method the crystal would order only below about 10 K, if at all, unless other pairs of spins couple more strongly.", "Its volume ends 5% smaller than in the measured structure from which it began. The calculation leaves out thermal and zero-point expansion.", "The strongest bonds, judged by their lengths, form separate Cu₂C₃₂O₆N₄H₂₄Cl₂ groups, and the shortest contact between those is H–Cl at 2.05 Å. Between atoms other than H it is O–Cl at 3.04 Å.", "The magnetic order is undecided, since the lowest states are too close to rank with confidence.", "The gap depends on the order: in r²SCAN+rVV10 and on the same k-points, another state, with opposed spins and no net moment, has a gap that is 0.05 eV wider.", "The band gap is direct, at the zone-boundary point k = (0.5, 0, 0). Both edges of the gap belong to the minority spin. Here k is in the reciprocal axes of the conventional cell."]}, "run_times": {"relaxation_and_ground_state": ["The learned potential PET-MAD, first guess at the structure, which DFT may not use (70 atoms): 60 s on 4 vCPUs (AMD EPYC).", "r²SCAN+rVV10 single point, 24 runs: from 9 s (70 atoms, 12 k-points, light settings) to 46 s (140 atoms, 6 k-points, spin-polarised, light settings) on 16 vCPUs, summing to 7.2 min.", "r²SCAN+rVV10 relaxation, 5 runs (70 atoms, spin-polarised): from 18 s (18 k-points, 2 steps) to 2.2 min (60 k-points, 2 steps) on 16 vCPUs, summing to 6.5 min.", "r²SCAN+rVV10 single point with band energies, 2 runs (70 atoms, 60 k-points, spin-polarised): 50 s (bands at 25 k-points) and 2.2 min (bands at 71 k-points) on 16 vCPUs.", "Together these used 4.5 vCPU-hours."]}}